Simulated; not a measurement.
{"material": "amorphous Mg₀.₆Y₀.₄O₁.₂ on 4H-SiC", "family": "amorphous insulators on GaN and silicon carbide", "design": {"channel": "4H-SiC", "host": "Mg", "guest": "Y", "share": 0.4, "nitrogen": 0}, "what": "one periodic stack of amorphous Mg₀.₆Y₀.₄O₁.₂ and 4H-SiC(0001), with two interfaces", "formula": "Mg30Y20C120H24O72Si120", "method": "Quenched from the melt with the learned potential PET-MAD, and partly relaxed in r²SCAN with the channel's inner planes held. The barriers use this stack's line-up, HSE06 edges for the channel, and dielectric-dependent PBE0 edges for the vibrating glass. The channel is two mirrored halves, whose backs are capped with hydrogen and face each other across a gap.", "check_against_measurements": {"summary": "Barriers for holes were compared with 18 photoemission values from three groups, mostly of simple oxides on GaN. A change of insulator within one group's values was 0.63 eV off, against 1.03 eV for predicting no change, but among the metal oxides alone it was hardly better than predicting no change. Barriers for electrons failed the same check (1.6 eV off, no better than no change), and oxynitrides, the interface's own dipole and the other properties are unchecked.", "properties": {"barrier for holes": {"bar": "missed, with an error in a change of 0.63 eV, where 0.5 was allowed and predicting no change gives 1.03", "least_change_taken_as_resolved": "0.65 eV"}}, "failed": {"barrier for electrons": "an error in a change of 1.63 eV, against a bar of 0.50 and 1.60 for predicting no change"}}, "known_limit": "Against 12 measured cases on GaN and SiC, ten of this method's conduction edges were within about 0.8 eV, as often high as low. MgO's was about 3 eV too low, and that of an oxide of Al and Ti 1.5 eV too high. So a change in the barrier for electrons between insulators was no better than predicting none.", "caveats": ["By our own rule, a cell is partly crystallised if its cations' strongest Bragg peak is over half a perfect crystal's. Glassy ones have 0.15 to 0.4 of it, and some lie between.", "The hybrid's gaps of these glasses can miss those of real films by about 2 eV either way. Silica's is 9.9 eV against a measured 8.9 (Afanas'ev and Stesmans, 2000), and MgO's barriers on GaN are 2.3 eV for holes and 0.1 for electrons, against a measured 1.2 and 2.8 (Supardan and colleagues, 2019)."], "why_null": "On GaN, this method put the conduction edge about 3 eV too low for MgO, and 1.5 eV too high for an oxide of Al and Ti, so it gives no barrier for electrons for insulators like those.", "quench_ps": 13.8, "partly_crystallised": false, "strongest_bragg_peak_of_the_cations": 0.275, "barriers_ev": {"electrons": null, "holes": 3.101}, "r2scan_gap_at_one_k_point_ev": 1.46, "largest_force_left_ev_angstrom": 0.198, "structure_from_learned_potential": {"lattice_angstrom": [[9.228, 5.328, 0.0], [-9.228, 5.328, 0.0], [0.0, 0.0, 46.244]], "sites_fractional": [["Si", 1.0, 0.4978, 0.5928], ["Si", 0.1687, 0.8322, 0.593], ["Si", 0.0032, 0.0012, 0.5921], ["Si", 0.1647, 0.3322, 0.5913], ["Si", 0.3346, 0.668, 0.5939], ["Si", 0.3342, 0.1676, 0.5932], ["Si", 0.5018, 0.5018, 0.5929], ["Si", 0.6673, 0.8338, 0.5919], ["Si", 0.4974, 0.9998, 0.5922], ["Si", 0.6672, 0.3331, 0.5932], ["Si", 0.8346, 0.6642, 0.5923], ["Si", 0.8341, 0.1671, 0.5915], ["C", 0.1676, 0.6659, 0.5795], ["C", 0.3322, 0.0004, 0.5791], ["C", 0.1685, 0.1667, 0.5786], ["C", 0.3344, 0.5009, 0.5796], ["C", 0.5007, 0.8342, 0.579], ["C", 0.5008, 0.3342, 0.5797], ["C", 0.6683, 0.6673, 0.5792], ["C", 0.835, 0.9998, 0.579], ["C", 0.666, 0.1664, 0.5792], ["C", 0.8329, 0.4982, 0.5788], ["C", 0.0014, 0.8328, 0.5795], ["C", 0.9992, 0.3327, 0.5782], ["Si", 0.1669, 0.6666, 0.5385], ["Si", 0.3329, 1.0, 0.5382], ["Si", 0.1671, 0.1665, 0.5379], ["Si", 0.3336, 0.5005, 0.5384], ["Si", 0.4998, 0.8334, 0.5382], ["Si", 0.5001, 0.3335, 0.5384], ["Si", 0.6668, 0.6666, 0.5381], ["Si", 0.8336, 0.9999, 0.538], ["Si", 0.6665, 0.1668, 0.5382], ["Si", 0.8331, 0.4995, 0.5382], ["Si", 0.0004, 0.8331, 0.5383], ["Si", 0.9997, 0.3334, 0.5378], ["C", 0.1667, 0.5, 0.5247], ["C", 0.3333, 0.8333, 0.5247], ["C", 0.1667, 1.0, 0.5247], ["C", 0.3333, 0.3333, 0.5247], ["C", 0.5, 0.6667, 0.5247], ["C", 0.5, 0.1667, 0.5247], ["C", 0.6667, 0.5, 0.5247], ["C", 0.8333, 0.8333, 0.5247], ["C", 0.6667, 1.0, 0.5247], ["C", 0.8333, 0.3333, 0.5247], ["C", 0.0, 0.6667, 0.5247], ["C", 0.0, 0.1667, 0.5247], ["Si", 0.1667, 0.5, 0.4837], ["Si", 0.3333, 0.8333, 0.4837], ["Si", 0.1667, 1.0, 0.4837], ["Si", 0.3333, 0.3333, 0.4837], ["Si", 0.5, 0.6667, 0.4837], ["Si", 0.5, 0.1667, 0.4837], ["Si", 0.6667, 0.5, 0.4837], ["Si", 0.8333, 0.8333, 0.4837], ["Si", 0.6667, 1.0, 0.4837], ["Si", 0.8333, 0.3333, 0.4837], ["Si", 0.0, 0.6667, 0.4837], ["Si", 0.0, 0.1667, 0.4837], ["C", 0.1667, 0.6667, 0.4701], ["C", 0.3333, 0.0, 0.4701], ["C", 0.1667, 0.1667, 0.4701], ["C", 0.3333, 0.5, 0.4701], ["C", 0.5, 0.8333, 0.4701], ["C", 0.5, 0.3333, 0.4701], ["C", 0.6667, 0.6667, 0.4701], ["C", 0.8333, 0.0, 0.4701], ["C", 0.6667, 0.1667, 0.4701], ["C", 0.8333, 0.5, 0.4701], ["C", 0.0, 0.8333, 0.4701], ["C", 0.0, 0.3333, 0.4701], ["Si", 0.1667, 0.6667, 0.4292], ["Si", 0.3333, 0.0, 0.4292], ["Si", 0.1667, 0.1667, 0.4292], ["Si", 0.3333, 0.5, 0.4292], ["Si", 0.5, 0.8333, 0.4292], ["Si", 0.5, 0.3333, 0.4292], ["Si", 0.6667, 0.6667, 0.4292], ["Si", 0.8333, 0.0, 0.4292], ["Si", 0.6667, 0.1667, 0.4292], ["Si", 0.8333, 0.5, 0.4292], ["Si", 0.0, 0.8333, 0.4292], ["Si", 0.0, 0.3333, 0.4292], ["C", 1.0, 0.5, 0.4158], ["C", 0.1667, 0.8333, 0.4158], ["C", 0.0, 0.0, 0.4158], ["C", 0.1667, 0.3333, 0.4158], ["C", 0.3333, 0.6667, 0.4158], ["C", 0.3333, 0.1667, 0.4158], ["C", 0.5, 0.5, 0.4158], ["C", 0.6667, 0.8333, 0.4158], ["C", 0.5, 1.0, 0.4158], ["C", 0.6667, 0.3333, 0.4158], ["C", 0.8333, 0.6667, 0.4158], ["C", 0.8333, 0.1667, 0.4158], ["Si", 1.0, 0.5, 0.3748], ["Si", 0.1667, 0.8333, 0.3748], ["Si", 0.0, 0.0, 0.3748], ["Si", 0.1667, 0.3333, 0.3748], ["Si", 0.3333, 0.6667, 0.3748], ["Si", 0.3333, 0.1667, 0.3748], ["Si", 0.5, 0.5, 0.3748], ["Si", 0.6667, 0.8333, 0.3748], ["Si", 0.5, 1.0, 0.3748], ["Si", 0.6667, 0.3333, 0.3748], ["Si", 0.8333, 0.6667, 0.3748], ["Si", 0.8333, 0.1667, 0.3748], ["C", 0.1667, 0.6667, 0.3612], ["C", 0.3333, 0.0, 0.3612], ["C", 0.1667, 0.1667, 0.3612], ["C", 0.3333, 0.5, 0.3612], ["C", 0.5, 0.8333, 0.3612], ["C", 0.5, 0.3333, 0.3612], ["C", 0.6667, 0.6667, 0.3612], ["C", 0.8333, 0.0, 0.3612], ["C", 0.6667, 0.1667, 0.3612], ["C", 0.8333, 0.5, 0.3612], ["C", 0.0, 0.8333, 0.3612], ["C", 0.0, 0.3333, 0.3612], ["H", 0.1667, 0.6667, 0.338], ["H", 0.3333, 0.0, 0.338], ["H", 0.1667, 0.1667, 0.338], ["H", 0.3333, 0.5, 0.338], ["H", 0.5, 0.8333, 0.338], ["H", 0.5, 0.3333, 0.338], ["H", 0.6667, 0.6667, 0.338], ["H", 0.8333, 0.0, 0.338], ["H", 0.6667, 0.1667, 0.338], ["H", 0.8333, 0.5, 0.338], ["H", 0.0, 0.8333, 0.338], ["H", 0.0, 0.3333, 0.338], ["Si", 0.9985, 0.5041, 0.9989], ["Si", 0.1652, 0.8395, 0.9991], ["Si", 0.0014, 0.0076, 0.9997], ["Si", 0.1655, 0.3394, 0.9979], ["Si", 0.3313, 0.6696, 0.9997], ["Si", 0.3318, 0.1688, 0.9993], ["Si", 0.5005, 0.5023, 0.9997], ["Si", 0.6652, 0.8366, 0.0005], ["Si", 0.5, 0.0033, 0.0003], ["Si", 0.6676, 0.3369, 0.9991], ["Si", 0.8322, 0.6799, 0.0005], ["Si", 0.8347, 0.1672, 0.999], ["C", 0.1652, 0.6705, 0.0126], ["C", 0.3332, 0.0029, 0.0134], ["C", 0.1673, 0.1736, 0.0132], ["C", 0.3328, 0.5037, 0.0129], ["C", 0.4975, 0.8356, 0.0136], ["C", 0.5006, 0.3352, 0.0129], ["C", 0.6633, 0.6695, 0.0143], ["C", 0.8329, 0.0019, 0.0137], ["C", 0.6679, 0.17, 0.0129], ["C", 0.8327, 0.5068, 0.0123], ["C", 0.0018, 0.8406, 0.0138], ["C", 0.9991, 0.3372, 0.0125], ["Si", 0.1664, 0.6673, 0.054], ["Si", 0.3331, 0.0005, 0.0542], ["Si", 0.1667, 0.1682, 0.054], ["Si", 0.3331, 0.5004, 0.054], ["Si", 0.4994, 0.8334, 0.0544], ["Si", 0.5001, 0.3335, 0.054], ["Si", 0.6659, 0.667, 0.0547], ["Si", 0.8335, 0.0004, 0.0544], ["Si", 0.667, 0.1673, 0.0541], ["Si", 0.8332, 0.5011, 0.0539], ["Si", 0.0006, 0.8348, 0.0544], ["Si", 0.0001, 0.3339, 0.0538], ["C", 0.1667, 0.5, 0.0679], ["C", 0.3333, 0.8333, 0.0679], ["C", 0.1667, 1.0, 0.0679], ["C", 0.3333, 0.3333, 0.0679], ["C", 0.5, 0.6667, 0.0679], ["C", 0.5, 0.1667, 0.0679], ["C", 0.6667, 0.5, 0.0679], ["C", 0.8333, 0.8333, 0.0679], ["C", 0.6667, 1.0, 0.0679], ["C", 0.8333, 0.3333, 0.0679], ["C", 0.0, 0.6667, 0.0679], ["C", 0.0, 0.1667, 0.0679], ["Si", 0.1667, 0.5, 0.1089], ["Si", 0.3333, 0.8333, 0.1089], ["Si", 0.1667, 1.0, 0.1089], ["Si", 0.3333, 0.3333, 0.1089], ["Si", 0.5, 0.6667, 0.1089], ["Si", 0.5, 0.1667, 0.1089], ["Si", 0.6667, 0.5, 0.1089], ["Si", 0.8333, 0.8333, 0.1089], ["Si", 0.6667, 1.0, 0.1089], ["Si", 0.8333, 0.3333, 0.1089], ["Si", 0.0, 0.6667, 0.1089], ["Si", 0.0, 0.1667, 0.1089], ["C", 0.1667, 0.6667, 0.1225], ["C", 0.3333, 0.0, 0.1225], ["C", 0.1667, 0.1667, 0.1225], ["C", 0.3333, 0.5, 0.1225], ["C", 0.5, 0.8333, 0.1225], ["C", 0.5, 0.3333, 0.1225], ["C", 0.6667, 0.6667, 0.1225], ["C", 0.8333, 0.0, 0.1225], ["C", 0.6667, 0.1667, 0.1225], ["C", 0.8333, 0.5, 0.1225], ["C", 0.0, 0.8333, 0.1225], ["C", 0.0, 0.3333, 0.1225], ["Si", 0.1667, 0.6667, 0.1634], ["Si", 0.3333, 0.0, 0.1634], ["Si", 0.1667, 0.1667, 0.1634], ["Si", 0.3333, 0.5, 0.1634], ["Si", 0.5, 0.8333, 0.1634], ["Si", 0.5, 0.3333, 0.1634], ["Si", 0.6667, 0.6667, 0.1634], ["Si", 0.8333, 0.0, 0.1634], ["Si", 0.6667, 0.1667, 0.1634], ["Si", 0.8333, 0.5, 0.1634], ["Si", 0.0, 0.8333, 0.1634], ["Si", 0.0, 0.3333, 0.1634], ["C", 1.0, 0.5, 0.1768], ["C", 0.1667, 0.8333, 0.1768], ["C", 0.0, 0.0, 0.1768], ["C", 0.1667, 0.3333, 0.1768], ["C", 0.3333, 0.6667, 0.1768], ["C", 0.3333, 0.1667, 0.1768], ["C", 0.5, 0.5, 0.1768], ["C", 0.6667, 0.8333, 0.1768], ["C", 0.5, 1.0, 0.1768], ["C", 0.6667, 0.3333, 0.1768], ["C", 0.8333, 0.6667, 0.1768], ["C", 0.8333, 0.1667, 0.1768], ["Si", 1.0, 0.5, 0.2178], ["Si", 0.1667, 0.8333, 0.2178], ["Si", 0.0, 0.0, 0.2178], ["Si", 0.1667, 0.3333, 0.2178], ["Si", 0.3333, 0.6667, 0.2178], ["Si", 0.3333, 0.1667, 0.2178], ["Si", 0.5, 0.5, 0.2178], ["Si", 0.6667, 0.8333, 0.2178], ["Si", 0.5, 1.0, 0.2178], ["Si", 0.6667, 0.3333, 0.2178], ["Si", 0.8333, 0.6667, 0.2178], ["Si", 0.8333, 0.1667, 0.2178], ["C", 0.1667, 0.6667, 0.2314], ["C", 0.3333, 0.0, 0.2314], ["C", 0.1667, 0.1667, 0.2314], ["C", 0.3333, 0.5, 0.2314], ["C", 0.5, 0.8333, 0.2314], ["C", 0.5, 0.3333, 0.2314], ["C", 0.6667, 0.6667, 0.2314], ["C", 0.8333, 0.0, 0.2314], ["C", 0.6667, 0.1667, 0.2314], ["C", 0.8333, 0.5, 0.2314], ["C", 0.0, 0.8333, 0.2314], ["C", 0.0, 0.3333, 0.2314], ["H", 0.1667, 0.6667, 0.2546], ["H", 0.3333, 0.0, 0.2546], ["H", 0.1667, 0.1667, 0.2546], ["H", 0.3333, 0.5, 0.2546], ["H", 0.5, 0.8333, 0.2546], ["H", 0.5, 0.3333, 0.2546], ["H", 0.6667, 0.6667, 0.2546], ["H", 0.8333, 0.0, 0.2546], ["H", 0.6667, 0.1667, 0.2546], ["H", 0.8333, 0.5, 0.2546], ["H", 0.0, 0.8333, 0.2546], ["H", 0.0, 0.3333, 0.2546], ["Mg", 0.0141, 0.6579, 0.651], ["O", 0.0251, 0.8041, 0.738], ["O", 0.5586, 0.6131, 0.7918], ["O", 0.8319, 0.8853, 0.7838], ["Y", 0.8594, 0.6394, 0.7105], ["O", 0.8657, 0.5608, 0.7957], ["O", 0.491, 0.333, 0.6828], ["O", 0.8323, 0.1556, 0.9639], ["O", 0.6676, 0.4835, 0.9025], ["O", 0.9184, 0.2723, 0.7914], ["Y", 0.8313, 0.9185, 0.9319], ["Mg", 0.3383, 0.8352, 0.6555], ["O", 0.8327, 0.332, 0.8464], ["O", 0.0747, 0.3315, 0.8701], ["Mg", 0.2163, 0.3036, 0.8889], ["O", 0.512, 0.082, 0.9], ["Mg", 0.0445, 0.9769, 0.7582], ["O", 0.0089, 0.0066, 0.628], ["Mg", 0.3758, 0.6908, 0.7072], ["O", 0.5003, 0.0003, 0.9643], ["O", 0.3473, 0.6803, 0.629], ["O", 0.5838, 0.3228, 0.8475], ["O", 0.2753, 0.7636, 0.9069], ["Mg", 0.0846, 0.7601, 0.8949], ["O", 0.6672, 0.5488, 0.7392], ["Mg", 0.4985, 0.6633, 0.9456], ["O", 0.5148, 0.8461, 0.6778], ["O", 0.1676, 0.1526, 0.6803], ["O", 0.9933, 0.8615, 0.9132], ["O", 0.6783, 0.3383, 0.963], ["Mg", 0.1044, 0.3328, 0.7711], ["O", 0.3355, 0.1682, 0.629], ["Mg", 0.0211, 0.1493, 0.7057], ["O", 0.0054, 0.1419, 0.7473], ["Y", 0.8065, 0.5037, 0.8669], ["Mg", 0.5034, 0.1664, 0.656], ["O", 0.1929, 0.5254, 0.7476], ["O", 0.0178, 0.8173, 0.6776], ["O", 0.0286, 0.7388, 0.8522], ["Mg", 0.6742, 0.7156, 0.7593], ["O", 0.5543, 0.2714, 0.7865], ["O", 0.3323, 0.008, 0.6804], ["O", 0.4412, 0.6885, 0.8555], ["Mg", 0.3731, 0.5939, 0.7743], ["O", 0.1312, 0.8804, 0.7942], ["O", 0.1538, 0.3204, 0.6263], ["Mg", 0.731, 0.4352, 0.7641], ["O", 0.3154, 0.8686, 0.746], ["O", 0.4338, 0.7888, 0.7962], ["O", 0.665, 0.3306, 0.6291], ["Mg", 0.6723, 0.4902, 0.6528], ["O", 0.2562, 0.1083, 0.7435], ["Mg", 0.1748, 0.9974, 0.6536], ["O", 0.331, 0.6757, 0.9628], ["O", 0.6707, 0.1584, 0.6745], ["Mg", 0.1542, 0.0089, 0.9404], ["O", 0.8281, 0.703, 0.9657], ["Y", 0.4931, 0.4159, 0.8154], ["Y", 0.4052, 0.1674, 0.8751], ["Mg", 0.8373, 0.0837, 0.7732], ["O", 0.1416, 0.6035, 0.8131], ["O", 0.6792, 0.0097, 0.8445], ["Y", 0.8237, 0.5437, 0.9394], ["O", 0.9919, 0.4914, 0.6276], ["Y", 0.6715, 0.1582, 0.9373], ["Y", 0.0987, 0.6746, 0.767], ["Mg", 0.2165, 0.8141, 0.8288], ["O", 0.9125, 0.5016, 0.7396], ["O", 0.5093, 0.5098, 0.6289], ["O", 0.0008, 0.2956, 0.682], ["O", 0.2611, 0.1745, 0.9084], ["Mg", 0.8394, 0.3282, 0.6539], ["O", 0.3809, 0.5347, 0.686], ["Mg", 0.1943, 0.8612, 0.7091], ["Y", 0.1517, 0.5218, 0.9295], ["Y", 0.6709, 0.0205, 0.7065], ["O", 0.9981, 0.5102, 0.9631], ["O", 0.836, 0.6581, 0.628], ["O", 0.1726, 0.8315, 0.6288], ["Y", 0.8425, 0.8358, 0.6578], ["Y", 0.6034, 0.7954, 0.8221], ["Mg", 0.8644, 0.1889, 0.869], ["O", 0.8753, 0.5004, 0.678], ["Mg", 0.4896, 0.8723, 0.7594], ["O", 0.699, 0.6411, 0.8439], ["Mg", 0.9949, 0.1701, 0.6497], ["O", 0.6683, 0.8369, 0.628], ["O", 0.3628, 0.3771, 0.8563], ["O", 0.0043, 0.0147, 0.9645], ["Mg", 0.3313, 0.8498, 0.9453], ["O", 0.6046, 0.7637, 0.9096], ["Y", 0.6307, 0.1731, 0.8241], ["O", 0.5167, 0.728, 0.7385], ["O", 0.6626, 0.0505, 0.7533], ["Mg", 0.6564, 0.0037, 0.6466], ["Mg", 0.533, 0.5166, 0.7069], ["O", 0.687, 0.6439, 0.6801], ["O", 0.3853, 0.0227, 0.8342], ["Mg", 0.9425, 0.4373, 0.8124], ["Y", 0.9042, 0.7576, 0.8165], ["O", 0.8329, 0.1637, 0.6272], ["Y", 0.5354, 0.5691, 0.884], ["O", 0.1733, 0.3558, 0.9624], ["O", 0.201, 0.6931, 0.6894], ["O", 0.4914, 0.0009, 0.6278], ["Y", 0.532, 0.8958, 0.8856], ["O", 0.7701, 0.0684, 0.904], ["O", 0.3233, 0.1658, 0.9642], ["O", 0.1714, 0.8516, 0.9635], ["O", 0.8433, 0.0089, 0.6831], ["O", 0.2745, 0.4094, 0.7983], ["Mg", 0.5013, 0.678, 0.6532], ["Mg", 0.3335, 0.1642, 0.7045], ["Y", 0.3179, 0.3523, 0.6572], ["Y", 0.0486, 0.4776, 0.7068], ["O", 0.4974, 0.4997, 0.9642], ["O", 0.657, 0.8316, 0.9653], ["Y", 0.2335, 0.4916, 0.8398], ["Mg", 0.3328, 0.332, 0.944], ["O", 0.966, 0.5457, 0.9037], ["Y", 0.3485, 0.0485, 0.7762], ["O", 0.3342, 0.4802, 0.9133]]}, "structure_after_r2scan": {"lattice_angstrom": [[9.228, 5.328, 0.0], [-9.228, 5.328, 0.0], [0.0, 0.0, 46.244]], "sites_fractional": [["Si", 0.9994, 0.4955, 0.5928], ["Si", 0.167, 0.8296, 0.5929], ["Si", 0.0022, 0.9985, 0.5924], ["Si", 0.1626, 0.3293, 0.5924], ["Si", 0.3335, 0.666, 0.594], ["Si", 0.3328, 0.165, 0.593], ["Si", 0.5009, 0.4996, 0.5931], ["Si", 0.6663, 0.8306, 0.5918], ["Si", 0.4957, 0.997, 0.5915], ["Si", 0.666, 0.3312, 0.5926], ["Si", 0.8335, 0.6605, 0.5924], ["Si", 0.8335, 0.1646, 0.5915], ["C", 0.1667, 0.6639, 0.5796], ["C", 0.3307, 0.9982, 0.5789], ["C", 0.167, 0.1649, 0.579], ["C", 0.3326, 0.4981, 0.5802], ["C", 0.4999, 0.8317, 0.5789], ["C", 0.4995, 0.3323, 0.5797], ["C", 0.6675, 0.6647, 0.5794], ["C", 0.8341, 0.9975, 0.5792], ["C", 0.6654, 0.1643, 0.5792], ["C", 0.8327, 0.496, 0.5787], ["C", 0.9998, 0.8303, 0.5797], ["C", 0.9987, 0.3305, 0.5785], ["Si", 0.1668, 0.6662, 0.5385], ["Si", 0.3325, 0.9996, 0.5381], ["Si", 0.1668, 0.1663, 0.5382], ["Si", 0.3331, 0.4997, 0.5387], ["Si", 0.4997, 0.8328, 0.5381], ["Si", 0.4997, 0.3332, 0.5384], ["Si", 0.6666, 0.6661, 0.5382], ["Si", 0.8336, 0.9996, 0.5381], ["Si", 0.6666, 0.1665, 0.5381], ["Si", 0.8331, 0.4992, 0.5381], ["Si", 0.0001, 0.8327, 0.5384], ["Si", 0.9998, 0.333, 0.5379], ["C", 0.1667, 0.5, 0.5247], ["C", 0.3333, 0.8333, 0.5247], ["C", 0.1667, 1.0, 0.5247], ["C", 0.3333, 0.3333, 0.5247], ["C", 0.5, 0.6667, 0.5247], ["C", 0.5, 0.1667, 0.5247], ["C", 0.6667, 0.5, 0.5247], ["C", 0.8333, 0.8333, 0.5247], ["C", 0.6667, 1.0, 0.5247], ["C", 0.8333, 0.3333, 0.5247], ["C", 0.0, 0.6667, 0.5247], ["C", 0.0, 0.1667, 0.5247], ["Si", 0.1667, 0.5, 0.4837], ["Si", 0.3333, 0.8333, 0.4837], ["Si", 0.1667, 1.0, 0.4837], ["Si", 0.3333, 0.3333, 0.4837], ["Si", 0.5, 0.6667, 0.4837], ["Si", 0.5, 0.1667, 0.4837], ["Si", 0.6667, 0.5, 0.4837], ["Si", 0.8333, 0.8333, 0.4837], ["Si", 0.6667, 1.0, 0.4837], ["Si", 0.8333, 0.3333, 0.4837], ["Si", 0.0, 0.6667, 0.4837], ["Si", 0.0, 0.1667, 0.4837], ["C", 0.1667, 0.6667, 0.4701], ["C", 0.3333, 0.0, 0.4701], ["C", 0.1667, 0.1667, 0.4701], ["C", 0.3333, 0.5, 0.4701], ["C", 0.5, 0.8333, 0.4701], ["C", 0.5, 0.3333, 0.4701], ["C", 0.6667, 0.6667, 0.4701], ["C", 0.8333, 0.0, 0.4701], ["C", 0.6667, 0.1667, 0.4701], ["C", 0.8333, 0.5, 0.4701], ["C", 0.0, 0.8333, 0.4701], ["C", 0.0, 0.3333, 0.4701], ["Si", 0.1667, 0.6667, 0.4292], ["Si", 0.3333, 0.0, 0.4292], ["Si", 0.1667, 0.1667, 0.4292], ["Si", 0.3333, 0.5, 0.4292], ["Si", 0.5, 0.8333, 0.4292], ["Si", 0.5, 0.3333, 0.4292], ["Si", 0.6667, 0.6667, 0.4292], ["Si", 0.8333, 0.0, 0.4292], ["Si", 0.6667, 0.1667, 0.4292], ["Si", 0.8333, 0.5, 0.4292], ["Si", 0.0, 0.8333, 0.4292], ["Si", 0.0, 0.3333, 0.4292], ["C", 1.0, 0.5, 0.4158], ["C", 0.1667, 0.8333, 0.4158], ["C", 0.0, 0.0, 0.4158], ["C", 0.1667, 0.3333, 0.4158], ["C", 0.3333, 0.6667, 0.4158], ["C", 0.3333, 0.1667, 0.4158], ["C", 0.5, 0.5, 0.4158], ["C", 0.6667, 0.8333, 0.4158], ["C", 0.5, 1.0, 0.4158], ["C", 0.6667, 0.3333, 0.4158], ["C", 0.8333, 0.6667, 0.4158], ["C", 0.8333, 0.1667, 0.4158], ["Si", 1.0, 0.5, 0.3748], ["Si", 0.1667, 0.8333, 0.3748], ["Si", 0.0, 0.0, 0.3748], ["Si", 0.1667, 0.3333, 0.3748], ["Si", 0.3333, 0.6667, 0.3748], ["Si", 0.3333, 0.1667, 0.3748], ["Si", 0.5, 0.5, 0.3748], ["Si", 0.6667, 0.8333, 0.3748], ["Si", 0.5, 1.0, 0.3748], ["Si", 0.6667, 0.3333, 0.3748], ["Si", 0.8333, 0.6667, 0.3748], ["Si", 0.8333, 0.1667, 0.3748], ["C", 0.1667, 0.6667, 0.3612], ["C", 0.3333, 0.0, 0.3612], ["C", 0.1667, 0.1667, 0.3612], ["C", 0.3333, 0.5, 0.3612], ["C", 0.5, 0.8333, 0.3612], ["C", 0.5, 0.3333, 0.3612], ["C", 0.6667, 0.6667, 0.3612], ["C", 0.8333, 0.0, 0.3612], ["C", 0.6667, 0.1667, 0.3612], ["C", 0.8333, 0.5, 0.3612], ["C", 0.0, 0.8333, 0.3612], ["C", 0.0, 0.3333, 0.3612], ["H", 0.1667, 0.6667, 0.338], ["H", 0.3333, 0.0, 0.338], ["H", 0.1667, 0.1667, 0.338], ["H", 0.3333, 0.5, 0.338], ["H", 0.5, 0.8333, 0.338], ["H", 0.5, 0.3333, 0.338], ["H", 0.6667, 0.6667, 0.338], ["H", 0.8333, 0.0, 0.338], ["H", 0.6667, 0.1667, 0.338], ["H", 0.8333, 0.5, 0.338], ["H", 0.0, 0.8333, 0.338], ["H", 0.0, 0.3333, 0.338], ["Si", 0.9983, 0.5024, 0.9994], ["Si", 0.1675, 0.8374, 0.9991], ["Si", 0.0012, 0.0043, 0.9998], ["Si", 0.1658, 0.3375, 0.9986], ["Si", 0.3328, 0.6685, 0.0001], ["Si", 0.3319, 0.1662, 0.9996], ["Si", 0.5009, 0.4997, 0.9998], ["Si", 0.6668, 0.8356, 0.0009], ["Si", 0.5009, 0.0009, 0.0015], ["Si", 0.6671, 0.3331, 0.9996], ["Si", 0.8321, 0.6759, 0.0004], ["Si", 0.8367, 0.1665, 0.0004], ["C", 0.1662, 0.6689, 0.0126], ["C", 0.3336, 0.0014, 0.0138], ["C", 0.167, 0.1711, 0.0131], ["C", 0.334, 0.5023, 0.013], ["C", 0.499, 0.8334, 0.014], ["C", 0.5005, 0.3331, 0.0129], ["C", 0.6641, 0.6677, 0.0141], ["C", 0.8342, 0.0002, 0.0142], ["C", 0.6687, 0.1683, 0.0136], ["C", 0.8323, 0.5041, 0.0126], ["C", 0.0022, 0.8376, 0.0134], ["C", 0.0005, 0.3369, 0.0131], ["Si", 0.1667, 0.6671, 0.054], ["Si", 0.333, 0.0001, 0.0544], ["Si", 0.1665, 0.1676, 0.054], ["Si", 0.3333, 0.5002, 0.054], ["Si", 0.4995, 0.8328, 0.0546], ["Si", 0.5001, 0.3331, 0.054], ["Si", 0.6659, 0.6665, 0.0546], ["Si", 0.8336, 0.9998, 0.0545], ["Si", 0.667, 0.1671, 0.0544], ["Si", 0.8331, 0.5008, 0.054], ["Si", 0.0007, 0.8342, 0.0542], ["Si", 0.0004, 0.334, 0.0541], ["C", 0.1667, 0.5, 0.0679], ["C", 0.3333, 0.8333, 0.0679], ["C", 0.1667, 1.0, 0.0679], ["C", 0.3333, 0.3333, 0.0679], ["C", 0.5, 0.6667, 0.0679], ["C", 0.5, 0.1667, 0.0679], ["C", 0.6667, 0.5, 0.0679], ["C", 0.8333, 0.8333, 0.0679], ["C", 0.6667, 1.0, 0.0679], ["C", 0.8333, 0.3333, 0.0679], ["C", 0.0, 0.6667, 0.0679], ["C", 0.0, 0.1667, 0.0679], ["Si", 0.1667, 0.5, 0.1089], ["Si", 0.3333, 0.8333, 0.1089], ["Si", 0.1667, 1.0, 0.1089], ["Si", 0.3333, 0.3333, 0.1089], ["Si", 0.5, 0.6667, 0.1089], ["Si", 0.5, 0.1667, 0.1089], ["Si", 0.6667, 0.5, 0.1089], ["Si", 0.8333, 0.8333, 0.1089], ["Si", 0.6667, 1.0, 0.1089], ["Si", 0.8333, 0.3333, 0.1089], ["Si", 0.0, 0.6667, 0.1089], ["Si", 0.0, 0.1667, 0.1089], ["C", 0.1667, 0.6667, 0.1225], ["C", 0.3333, 0.0, 0.1225], ["C", 0.1667, 0.1667, 0.1225], ["C", 0.3333, 0.5, 0.1225], ["C", 0.5, 0.8333, 0.1225], ["C", 0.5, 0.3333, 0.1225], ["C", 0.6667, 0.6667, 0.1225], ["C", 0.8333, 0.0, 0.1225], ["C", 0.6667, 0.1667, 0.1225], ["C", 0.8333, 0.5, 0.1225], ["C", 0.0, 0.8333, 0.1225], ["C", 0.0, 0.3333, 0.1225], ["Si", 0.1667, 0.6667, 0.1634], ["Si", 0.3333, 0.0, 0.1634], ["Si", 0.1667, 0.1667, 0.1634], ["Si", 0.3333, 0.5, 0.1634], ["Si", 0.5, 0.8333, 0.1634], ["Si", 0.5, 0.3333, 0.1634], ["Si", 0.6667, 0.6667, 0.1634], ["Si", 0.8333, 0.0, 0.1634], ["Si", 0.6667, 0.1667, 0.1634], ["Si", 0.8333, 0.5, 0.1634], ["Si", 0.0, 0.8333, 0.1634], ["Si", 0.0, 0.3333, 0.1634], ["C", 1.0, 0.5, 0.1768], ["C", 0.1667, 0.8333, 0.1768], ["C", 0.0, 0.0, 0.1768], ["C", 0.1667, 0.3333, 0.1768], ["C", 0.3333, 0.6667, 0.1768], ["C", 0.3333, 0.1667, 0.1768], ["C", 0.5, 0.5, 0.1768], ["C", 0.6667, 0.8333, 0.1768], ["C", 0.5, 1.0, 0.1768], ["C", 0.6667, 0.3333, 0.1768], ["C", 0.8333, 0.6667, 0.1768], ["C", 0.8333, 0.1667, 0.1768], ["Si", 1.0, 0.5, 0.2178], ["Si", 0.1667, 0.8333, 0.2178], ["Si", 0.0, 0.0, 0.2178], ["Si", 0.1667, 0.3333, 0.2178], ["Si", 0.3333, 0.6667, 0.2178], ["Si", 0.3333, 0.1667, 0.2178], ["Si", 0.5, 0.5, 0.2178], ["Si", 0.6667, 0.8333, 0.2178], ["Si", 0.5, 1.0, 0.2178], ["Si", 0.6667, 0.3333, 0.2178], ["Si", 0.8333, 0.6667, 0.2178], ["Si", 0.8333, 0.1667, 0.2178], ["C", 0.1667, 0.6667, 0.2314], ["C", 0.3333, 0.0, 0.2314], ["C", 0.1667, 0.1667, 0.2314], ["C", 0.3333, 0.5, 0.2314], ["C", 0.5, 0.8333, 0.2314], ["C", 0.5, 0.3333, 0.2314], ["C", 0.6667, 0.6667, 0.2314], ["C", 0.8333, 0.0, 0.2314], ["C", 0.6667, 0.1667, 0.2314], ["C", 0.8333, 0.5, 0.2314], ["C", 0.0, 0.8333, 0.2314], ["C", 0.0, 0.3333, 0.2314], ["H", 0.1667, 0.6667, 0.2546], ["H", 0.3333, 0.0, 0.2546], ["H", 0.1667, 0.1667, 0.2546], ["H", 0.3333, 0.5, 0.2546], ["H", 0.5, 0.8333, 0.2546], ["H", 0.5, 0.3333, 0.2546], ["H", 0.6667, 0.6667, 0.2546], ["H", 0.8333, 0.0, 0.2546], ["H", 0.6667, 0.1667, 0.2546], ["H", 0.8333, 0.5, 0.2546], ["H", 0.0, 0.8333, 0.2546], ["H", 0.0, 0.3333, 0.2546], ["Mg", 0.0172, 0.6524, 0.6516], ["O", 0.0314, 0.7758, 0.7397], ["O", 0.5222, 0.5933, 0.7942], ["O", 0.8035, 0.8443, 0.7891], ["Y", 0.8585, 0.6226, 0.7114], ["O", 0.8671, 0.5319, 0.7961], ["O", 0.4944, 0.3314, 0.6826], ["O", 0.8407, 0.1578, 0.9656], ["O", 0.6474, 0.442, 0.9011], ["O", 0.9099, 0.2351, 0.7908], ["Y", 0.8314, 0.907, 0.932], ["Mg", 0.3368, 0.8321, 0.6547], ["O", 0.8251, 0.2998, 0.8466], ["O", 0.0746, 0.2935, 0.8636], ["Mg", 0.2143, 0.2828, 0.8873], ["O", 0.4892, 0.0402, 0.9088], ["Mg", 0.0819, 0.9581, 0.7581], ["O", 0.0074, 0.0007, 0.6286], ["Mg", 0.3778, 0.6956, 0.7072], ["O", 0.5038, 0.9959, 0.9661], ["O", 0.3456, 0.6784, 0.6291], ["O", 0.5747, 0.2854, 0.8472], ["O", 0.2673, 0.7413, 0.9076], ["Mg", 0.0793, 0.7383, 0.8951], ["O", 0.6653, 0.5227, 0.7417], ["Mg", 0.5025, 0.6635, 0.9467], ["O", 0.5223, 0.8465, 0.6784], ["O", 0.1761, 0.1493, 0.6816], ["O", 0.9867, 0.8397, 0.9133], ["O", 0.6771, 0.3304, 0.9636], ["Mg", 0.0896, 0.2887, 0.7705], ["O", 0.334, 0.165, 0.6289], ["Mg", 0.0234, 0.1216, 0.7074], ["O", 0.0144, 0.0981, 0.7495], ["Y", 0.7993, 0.4712, 0.8669], ["Mg", 0.4999, 0.1599, 0.6534], ["O", 0.1756, 0.4786, 0.7474], ["O", 0.0167, 0.8103, 0.679], ["O", 0.0276, 0.7112, 0.8521], ["Mg", 0.6644, 0.6776, 0.7633], ["O", 0.5581, 0.2375, 0.7864], ["O", 0.3339, 0.9981, 0.6787], ["O", 0.4337, 0.6668, 0.8534], ["Mg", 0.3571, 0.52, 0.7673], ["O", 0.1576, 0.8677, 0.7943], ["O", 0.1493, 0.3151, 0.6277], ["Mg", 0.735, 0.4047, 0.7641], ["O", 0.3259, 0.8138, 0.7434], ["O", 0.4982, 0.8993, 0.798], ["O", 0.6627, 0.3283, 0.6285], ["Mg", 0.6671, 0.4823, 0.6537], ["O", 0.2768, 0.0585, 0.7392], ["Mg", 0.1729, 0.9912, 0.6535], ["O", 0.3345, 0.6747, 0.9631], ["O", 0.6664, 0.1578, 0.6722], ["Mg", 0.1527, 0.9982, 0.9412], ["O", 0.8247, 0.6919, 0.9654], ["Y", 0.5012, 0.391, 0.8161], ["Y", 0.4203, 0.1538, 0.8819], ["Mg", 0.8355, 0.0423, 0.7734], ["O", 0.1501, 0.5781, 0.8112], ["O", 0.6887, 0.9852, 0.8484], ["Y", 0.8165, 0.53, 0.9394], ["O", 0.992, 0.4868, 0.6278], ["Y", 0.6788, 0.1475, 0.9391], ["Y", 0.0987, 0.639, 0.7665], ["Mg", 0.2232, 0.7935, 0.8312], ["O", 0.9118, 0.4763, 0.7388], ["O", 0.5088, 0.5077, 0.6293], ["O", 0.9805, 0.2626, 0.6866], ["O", 0.255, 0.156, 0.9088], ["Mg", 0.8302, 0.3241, 0.6513], ["O", 0.3765, 0.5316, 0.6857], ["Mg", 0.2, 0.8539, 0.7094], ["Y", 0.1534, 0.5148, 0.9318], ["Y", 0.6956, 0.0347, 0.7033], ["O", 0.9954, 0.5073, 0.9636], ["O", 0.8337, 0.6493, 0.6281], ["O", 0.1694, 0.8273, 0.6288], ["Y", 0.8405, 0.8214, 0.6571], ["Y", 0.6032, 0.7878, 0.8224], ["Mg", 0.8645, 0.1603, 0.8688], ["O", 0.8756, 0.4902, 0.678], ["Mg", 0.5066, 0.8342, 0.7589], ["O", 0.6959, 0.6037, 0.8421], ["Mg", 0.9904, 0.1599, 0.6508], ["O", 0.6668, 0.8318, 0.6281], ["O", 0.3706, 0.3636, 0.8555], ["O", 0.0022, 0.0068, 0.9643], ["Mg", 0.3403, 0.8554, 0.944], ["O", 0.5972, 0.7483, 0.909], ["Y", 0.6171, 0.1252, 0.8261], ["O", 0.5022, 0.6688, 0.7391], ["O", 0.676, 0.0086, 0.7486], ["Mg", 0.6502, 0.9964, 0.6452], ["Mg", 0.5316, 0.5221, 0.7087], ["O", 0.6902, 0.6365, 0.6823], ["O", 0.3935, 0.9718, 0.85], ["Mg", 0.94, 0.4019, 0.8129], ["Y", 0.906, 0.7296, 0.8171], ["O", 0.8315, 0.1584, 0.6276], ["Y", 0.5301, 0.5525, 0.8842], ["O", 0.1737, 0.3541, 0.9631], ["O", 0.1991, 0.6852, 0.6879], ["O", 0.4879, 0.9953, 0.6271], ["Y", 0.5063, 0.8718, 0.8851], ["O", 0.7801, 0.0645, 0.9061], ["O", 0.3213, 0.1617, 0.9645], ["O", 0.1776, 0.8489, 0.9635], ["O", 0.8515, 0.9904, 0.6836], ["O", 0.2652, 0.3544, 0.7949], ["Mg", 0.4968, 0.6742, 0.6529], ["Mg", 0.3451, 0.1554, 0.7025], ["Y", 0.3197, 0.348, 0.6573], ["Y", 0.0519, 0.4644, 0.7047], ["O", 0.4972, 0.4959, 0.964], ["O", 0.6609, 0.832, 0.9655], ["Y", 0.2381, 0.4556, 0.8359], ["Mg", 0.3288, 0.3257, 0.9444], ["O", 0.9551, 0.5217, 0.9038], ["Y", 0.3787, 0.0088, 0.7731], ["O", 0.3254, 0.4595, 0.9117]]}, "definitions": "The barrier for holes is the channel's valence edge less the insulator's, and that for electrons is the insulator's conduction edge less the channel's. By our own rule, the glass's valence edge passes over one filled level for every 20 anions, which in oxides usually puts it 0.2 to 0.7 eV under the highest, and with nitrogen can put it further. Its conduction edge passes over up to as many empty levels that are spread over fewer than ten atoms.", "run_times": ["r²SCAN and HSE06 on the channel's crystal (8 atoms): 8 s on 16 vCPUs (Intel Xeon).", "melt, quench and vibrations of the glass with PET-MAD, 6 runs (110 atoms): 3,032 to 3,095 s each on 4 vCPUs (AMD EPYC).", "r²SCAN relaxation of the glass in the DFT code, 6 runs (110 atoms): 83 to 278 s each on 16 vCPUs (AMD EPYC, Intel Xeon).", "levels of the glass in the DFT code, once with HSE06 and twice with dielectric-dependent PBE0, 6 runs (110 atoms): 227 to 669 s each on 16 vCPUs (AMD EPYC, Intel Xeon).", "melt and quench of the insulator on the channel with PET-MAD, 10 runs (290 atoms): 727 to 2,215 s each on 16 vCPUs (AMD EPYC, Intel Xeon).", "r²SCAN relaxation of the stack in the DFT code, 10 runs (386 atoms): 258 to 1,148 s each on 16 vCPUs (AMD EPYC, Intel Xeon)."]}